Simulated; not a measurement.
{"material": "amorphous SiO₂/largely crystalline HfO₂ with an oxide layer of Mg, at 10.9×10¹⁴ cations/cm²", "family": "thinner and thicker dipole layers between amorphous silica and largely crystalline hafnia", "design": {"dopant": "Mg", "codopant": null, "share": 50, "cations": 12}, "added_cations_1e14_per_cm2": {"Mg": 10.88}, "method": "Learned potentials made this structure. NEP89 quenched the two films, and PET-MAD relaxed them, and then, with every mass set to 25 u, melted the middle of the stack at 5000 K, held it at 3200 K for 4.5 ps, cooled it to 1400 K in 9 ps and then to 100 K, and relaxed it. r²SCAN at 500 eV (PAW, Γ point, dipole correction) then relaxed it for up to 12 steps, towards 0.12 eV/Å. Atoms tagged 0 stayed where the potentials put them, and those tagged 2 moved as one body. The undoped stacks' and crystalline oxides' values were calculated beforehand in the DFT code, with the same PAW files. A threshold shift is the vacuum step of a blank, which is the same stack with a layer of HfO₂, less this stack's. The blank's layer has as many cations as this one. What HSE06 adds to the blank is taken from a blank with eight. No cell was tested for whether bonds still join the silica to the hafnia.", "check_against_measurements": "At this dose the method failed its check. With La, Al and Y, mean shifts from the blank were 0.37 V off, where predicting no shift gives 0.29, though the three came out in the measured order. From the stack with no layer, which wasn't the check's zero, they were 0.20 V off. The measured values were interpolated or scaled from other doses, and the other elements and quantities are unchecked at this one. Measured with Mg alone, in other stacks: −0.2 V (Ritzenthaler et al., ICICDT 2015) and −0.5 V (Sato et al., VLSI Symposium 2008), both at unknown doses.", "limits": "There is no silicon channel, gate metal or fixed charge, and the layer was put at the interface by hand. The potentials have no explicit long-range electrostatics. PET-MAD's energies favour large dipoles more than r²SCAN's do, so it probably exaggerates differences between layers. The slab's free faces can set its gap. The melt's height is fixed by an assumed volume for each oxide, which the added thickness mostly repeats.", "note": "This is one small glass. Its step scatters from glass to glass by 0.6 to 1.2 V, depending on the layer, so only the mean of many is a prediction. A state's shares are as the DFT code divides it among the atoms, and another division would give other shares.", "zero_of_the_shifts": "The blank only adds HfO₂ to HfO₂, which should shift nothing, yet its vacuum step lies 0.41 ± 0.05 V from that of the stack with no layer, for an unknown cause. So the zero of these shifts is unsure by about that much, and those from the blank were mostly more negative than the measured ones.", "threshold_shift_of_all_cells_V": {"mean": -0.498, "standard_error": 0.091, "cells": 128, "mean_from_the_stack_with_no_layer": -0.088}, "r2SCAN": {"vacuum_step_hafnia_less_silica_eV": -0.809, "slab_gap_eV": 4.119, "highest_filled_state_shares": {"O": 0.95, "Si": 0.0, "Hf": 0.05, "Mg": 0.0}, "lowest_empty_state_shares": {"O": 0.6, "Si": 0.08, "Hf": 0.07, "Mg": 0.25}, "threshold_shift_V": -0.537, "largest_force_left_eV_per_angstrom": 0.106, "dopants": {"Mg": {"effective_coordination_number": 4.28, "oxygen_bond_angstrom": 2.02, "share_of_its_oxygens_on_Si": 0.63, "share_of_its_oxygens_on_Hf": 0.45}}, "Si_O_Si_bridges": 37, "oxygens_on_one_Si": 22, "O_O_bonds": 0}, "HSE06_on_that_structure": {"vacuum_step_hafnia_less_silica_eV": -0.866, "slab_gap_eV": 5.139}, "structure_from_the_learned_potentials": {"cell_angstrom": [10.5, 10.5, 29.0], "elements": "O Si Si Si O O O Si O O O O O O O Si O O Si Si O O Si O O Si O O Si O Si O Si O Si O O O Si O O O O O Si Si O O O Si O O O O Si O O Si O O O O O Si O Si O Si Si Si O O O O Hf O O O Hf Hf O Hf O Hf Hf O O Hf O O O O Hf O O O O Hf Hf O O O Hf O O Hf O O O O Hf O Hf Hf O O Hf Hf Hf O O O O O O O O O Hf O O Hf Hf Hf Hf O O O O Hf O O O O O Mg O O O Mg Mg O Mg O Mg Mg Mg O Mg Mg Mg O O O Mg O Mg O", "tags": "000101011001010100111011011100010111100000010000100101010111101011000101121212111112222212121112122222221121222112121211212212111121221211222111111111111111111111111111", "positions_angstrom": [[7.743, 0.365, 5.757], [9.655, 6.299, 8.376], [7.18, 1.645, 6.632], [8.391, 6.049, 11.017], [1.966, 5.513, 5.959], [2.859, 3.972, 9.945], [10.245, 7.582, 7.591], [1.549, 8.763, 10.297], [0.127, 9.749, 10.323], [6.762, 8.245, 5.563], [7.498, 1.3, 8.21], [3.503, 1.755, 12.892], [8.402, 5.485, 7.726], [2.543, 9.341, 14.348], [0.429, 5.288, 8.298], [4.78, 1.421, 13.827], [3.124, 0.401, 6.984], [3.268, 7.054, 7.722], [1.579, 8.586, 13.322], [0.565, 2.786, 12.759], [1.954, 9.229, 11.839], [9.973, 4.476, 6.006], [5.333, 6.987, 11.295], [4.999, 5.37, 14.962], [5.882, 6.712, 7.55], [6.133, 4.133, 14.846], [5.256, 8.554, 11.699], [7.17, 10.051, 10.271], [1.796, 0.036, 7.854], [5.55, 1.588, 6.433], [4.544, 6.226, 8.308], [9.237, 1.272, 10.501], [3.195, 3.532, 8.4], [9.122, 6.864, 9.79], [8.93, 3.983, 14.272], [4.177, 0.776, 15.178], [10.024, 5.152, 14.558], [1.057, 1.199, 8.748], [6.973, 10.341, 8.759], [4.412, 6.795, 5.424], [4.245, 4.676, 7.926], [9.366, 8.758, 5.572], [4.045, 2.17, 8.509], [4.333, 6.117, 12.22], [7.913, 9.271, 6.152], [8.308, 4.665, 6.328], [7.144, 5.593, 5.525], [2.264, 9.379, 8.899], [1.419, 4.111, 12.353], [2.872, 6.86, 6.144], [5.365, 10.351, 8.401], [4.581, 6.596, 9.868], [7.734, 9.245, 7.801], [1.533, 7.187, 10.321], [6.051, 6.814, 5.938], [1.012, 1.78, 11.428], [7.751, 3.126, 6.302], [6.044, 9.253, 12.983], [5.58, 2.832, 14.085], [1.944, 6.999, 13.306], [9.262, 6.49, 12.327], [1.903, 3.441, 7.388], [6.88, 6.609, 11.233], [0.908, 4.65, 6.865], [9.434, 3.171, 12.826], [4.664, 6.003, 16.47], [0.64, 10.018, 6.883], [0.274, 8.526, 6.391], [4.538, 0.976, 7.551], [0.252, 0.925, 10.176], [1.712, 7.989, 5.754], [5.801, 0.376, 13.076], [0.909, 7.464, 16.222], [2.355, 5.68, 21.755], [10.09, 2.169, 19.467], [10.328, 2.185, 21.549], [8.68, 5.547, 17.685], [2.356, 9.18, 21.758], [4.793, 2.069, 19.434], [4.992, 5.786, 19.46], [8.94, 0.385, 19.813], [10.086, 5.668, 19.401], [5.93, 6.409, 17.413], [3.822, 9.179, 23.156], [6.486, 0.436, 22.054], [7.601, 2.187, 21.756], [5.073, 5.685, 21.571], [6.486, 7.434, 22.054], [8.932, 9.506, 17.59], [5.116, 0.433, 23.528], [3.698, 7.319, 19.195], [7.932, 3.936, 23.572], [10.075, 9.183, 19.506], [6.315, 4.092, 19.605], [0.993, 5.518, 17.879], [7.598, 9.186, 21.759], [0.906, 9.212, 18.017], [3.821, 2.179, 23.156], [9.078, 2.184, 23.136], [10.37, 7.435, 23.503], [7.93, 0.437, 23.571], [10.327, 5.684, 21.548], [3.82, 5.679, 23.153], [5.073, 9.185, 21.572], [0.951, 7.41, 19.82], [2.262, 0.494, 18.136], [2.673, 7.429, 23.572], [1.005, 0.514, 19.822], [2.674, 3.929, 23.571], [5.117, 7.431, 23.529], [1.242, 0.43, 22.036], [3.689, 7.222, 16.054], [2.235, 7.628, 17.855], [1.241, 3.929, 22.034], [3.24, 9.381, 17.379], [2.673, 0.429, 23.576], [7.572, 3.684, 18.021], [9.078, 5.683, 23.136], [2.319, 3.901, 18.387], [8.685, 7.656, 15.846], [10.372, 3.931, 23.504], [8.944, 7.498, 19.28], [10.369, 0.434, 23.504], [5.117, 3.933, 23.53], [6.286, 7.283, 19.895], [5.074, 2.186, 21.573], [6.234, 0.456, 19.996], [7.671, 9.044, 12.867], [7.436, 0.395, 18.409], [6.373, 9.21, 17.891], [2.356, 2.178, 21.758], [7.63, 7.625, 17.711], [1.241, 7.43, 22.034], [9.077, 9.184, 23.136], [10.386, 9.103, 16.091], [7.6, 5.685, 21.757], [6.501, 4.005, 16.375], [9.008, 3.902, 19.593], [7.931, 7.434, 23.57], [6.486, 3.935, 22.054], [10.326, 9.184, 21.549], [3.739, 3.943, 19.79], [0.99, 3.93, 19.944], [5.369, 8.48, 14.253], [0.898, 2.139, 14.166], [4.928, 9.103, 19.518], [3.8, 5.109, 17.506], [6.234, 1.983, 18.011], [0.918, 0.35, 16.086], [8.691, 9.686, 11.232], [2.27, 0.788, 14.522], [8.762, 1.988, 17.861], [8.728, 7.702, 13.804], [3.367, 2.223, 17.872], [8.365, 2.796, 11.127], [2.831, 2.792, 11.457], [0.494, 5.775, 12.962], [0.88, 2.411, 17.848], [4.143, 9.306, 15.62], [3.922, 6.958, 13.951], [2.791, 5.816, 10.847], [3.726, 0.344, 19.507], [8.306, 4.524, 10.632], [0.007, 8.811, 13.881], [10.433, 2.034, 16.11], [7.442, 4.606, 13.965], [10.088, 6.003, 16.309], [8.909, 2.96, 15.464]]}, "structure_after_r2SCAN": {"cell_angstrom": [10.5, 10.5, 29.0], "elements": "O Si Si Si O O O Si O O O O O O O Si O O Si Si O O Si O O Si O O Si O Si O Si O Si O O O Si O O O O O Si Si O O O Si O O O O Si O O Si O O O O O Si O Si O Si Si Si O O O O Hf O O O Hf Hf O Hf O Hf Hf O O Hf O O O O Hf O O O O Hf Hf O O O Hf O O Hf O O O O Hf O Hf Hf O O Hf Hf Hf O O O O O O O O O Hf O O Hf Hf Hf Hf O O O O Hf O O O O O Mg O O O Mg Mg O Mg O Mg Mg Mg O Mg Mg Mg O O O Mg O Mg O", "tags": "000101011001010100111011011100010111100000010000100101010111101011000101121212111112222212121112122222221121222112121211212212111121221211222111111111111111111111111111", "positions_angstrom": [[7.743, 0.365, 5.757], [9.655, 6.299, 8.376], [7.18, 1.645, 6.632], [8.619, 5.812, 10.995], [1.966, 5.513, 5.959], [2.888, 3.936, 9.953], [10.245, 7.582, 7.591], [1.619, 8.634, 10.226], [0.212, 9.608, 10.301], [6.762, 8.245, 5.563], [7.498, 1.3, 8.21], [3.79, 1.431, 12.695], [8.402, 5.485, 7.726], [3.019, 8.752, 14.136], [0.429, 5.288, 8.298], [5.048, 1.075, 13.643], [3.124, 0.401, 6.984], [3.268, 7.054, 7.722], [1.895, 8.195, 13.127], [0.855, 2.429, 12.771], [2.15, 9.042, 11.739], [9.973, 4.476, 6.006], [5.545, 6.665, 11.253], [5.41, 4.969, 14.785], [5.882, 6.712, 7.55], [6.468, 3.7, 14.724], [5.582, 8.235, 11.621], [7.201, 10.037, 10.264], [1.796, 0.036, 7.854], [5.55, 1.588, 6.433], [4.544, 6.226, 8.308], [9.337, 1.114, 10.542], [3.195, 3.532, 8.4], [9.157, 6.833, 9.815], [9.291, 3.624, 14.293], [4.446, 0.392, 14.98], [10.404, 4.763, 14.459], [1.057, 1.199, 8.748], [6.973, 10.341, 8.759], [4.412, 6.795, 5.424], [4.245, 4.676, 7.926], [9.366, 8.758, 5.572], [4.045, 2.17, 8.509], [4.57, 5.811, 12.191], [7.913, 9.271, 6.152], [8.308, 4.665, 6.328], [7.144, 5.593, 5.525], [2.264, 9.379, 8.899], [1.66, 3.77, 12.381], [2.872, 6.86, 6.144], [5.365, 10.351, 8.401], [4.648, 6.511, 9.873], [7.734, 9.245, 7.801], [1.598, 7.065, 10.184], [6.051, 6.814, 5.938], [1.22, 1.491, 11.411], [7.751, 3.126, 6.302], [6.394, 8.941, 12.868], [5.89, 2.452, 13.906], [2.194, 6.607, 12.903], [9.454, 6.217, 12.322], [1.903, 3.441, 7.388], [7.028, 6.1, 11.163], [0.908, 4.65, 6.865], [9.717, 2.75, 12.899], [5.175, 5.594, 16.296], [0.64, 10.018, 6.883], [0.274, 8.526, 6.391], [4.538, 0.976, 7.551], [0.341, 0.788, 10.182], [1.712, 7.989, 5.754], [6.102, 0.044, 12.945], [1.487, 6.964, 16.094], [3.062, 5.156, 21.548], [10.745, 1.61, 19.282], [11.035, 1.661, 21.341], [9.196, 5.063, 17.526], [3.063, 8.657, 21.551], [5.508, 1.642, 19.209], [5.631, 5.242, 19.238], [9.604, -0.139, 19.673], [10.674, 5.094, 19.222], [6.47, 5.966, 17.19], [4.528, 8.656, 22.948], [7.193, -0.087, 21.846], [8.308, 1.664, 21.549], [5.78, 5.162, 21.364], [7.193, 6.911, 21.847], [9.521, 8.905, 17.54], [5.823, -0.09, 23.321], [4.38, 6.841, 19.014], [8.638, 3.413, 23.365], [10.728, 8.646, 19.336], [6.936, 3.532, 19.29], [1.516, 4.947, 17.68], [8.305, 8.662, 21.552], [1.539, 8.76, 17.841], [4.528, 1.655, 22.948], [9.785, 1.661, 22.929], [11.077, 6.911, 23.296], [8.637, -0.086, 23.364], [11.034, 5.16, 21.341], [4.527, 5.156, 22.946], [5.78, 8.661, 21.365], [1.654, 6.893, 19.594], [2.938, 0.044, 18.011], [3.38, 6.905, 23.365], [1.68, -0.0, 19.658], [3.38, 3.406, 23.364], [5.824, 6.907, 23.322], [1.948, -0.094, 21.829], [4.187, 6.814, 15.918], [2.833, 7.148, 17.736], [1.948, 3.406, 21.826], [3.875, 8.921, 17.27], [3.38, -0.094, 23.369], [8.248, 3.084, 17.637], [9.785, 5.16, 22.929], [2.938, 3.398, 18.198], [9.203, 7.209, 15.726], [11.078, 3.408, 23.297], [9.634, 6.935, 19.186], [11.076, -0.089, 23.297], [5.824, 3.41, 23.323], [7.034, 6.68, 19.639], [5.781, 1.663, 21.366], [6.895, 0.005, 19.811], [8.016, 8.775, 12.708], [8.089, -0.16, 18.258], [6.96, 8.705, 17.79], [3.063, 1.655, 21.551], [8.176, 7.07, 17.704], [1.948, 6.907, 21.827], [9.784, 8.66, 22.929], [10.912, 8.576, 15.994], [8.307, 5.161, 21.55], [6.835, 3.523, 16.248], [9.63, 3.312, 19.291], [8.638, 6.91, 23.363], [7.193, 3.412, 21.847], [11.033, 8.661, 21.341], [4.373, 3.475, 19.6], [1.627, 3.397, 19.754], [5.828, 8.132, 14.156], [1.238, 1.737, 14.14], [5.497, 8.649, 19.307], [4.31, 4.7, 17.333], [6.927, 1.415, 17.741], [1.336, -0.169, 15.848], [8.799, 9.537, 11.048], [2.572, 0.282, 14.317], [9.471, 1.341, 17.617], [9.041, 7.479, 13.757], [4.058, 1.763, 17.692], [8.541, 2.65, 11.242], [3.055, 2.616, 11.364], [0.67, 5.425, 12.83], [1.553, 1.854, 17.67], [4.617, 8.945, 15.48], [4.202, 6.716, 13.88], [2.883, 5.779, 10.949], [4.39, -0.082, 19.357], [8.825, 4.311, 10.554], [0.4, 8.41, 13.805], [10.885, 1.541, 16.046], [7.808, 4.143, 13.878], [10.624, 5.554, 16.196], [9.335, 2.736, 15.615]]}, "run_times": ["melt and quench of 2 cells with the learned potential PET-MAD, 64 runs (168 atoms): 2,048 to 5,435 s each on 4 vCPUs (AMD EPYC, Intel Xeon).", "r²SCAN relaxation, 128 runs (168 atoms): 111 to 1,016 s each on 16 vCPUs (AMD EPYC, Intel Xeon).", "HSE06 single point, 4 runs (168 atoms): 385 to 671 s each on 16 vCPUs (AMD EPYC, Intel Xeon)."]}